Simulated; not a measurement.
{"subject": "Si₃Ge with C on 0.694% of the Si sites (2.5×10²⁰ cm⁻³)", "series": ["Dopants on 0.694% of the Si sites of Si₃Ge (2.5×10²⁰ cm⁻³)", "C on Si in Si₃Ge"], "host": {"name": "Si₃Ge", "space_group": "P-4m2", "conventional_vectors_ang": {"a": [0.0, -3.886, 0.0], "b": [3.886, 0.0, 0.0], "c": [0.0, 0.0, 5.493]}, "about": "Its lattice was relaxed beforehand in our DFT code, with r²SCAN. It's an ordered model of an alloy whose real crystals are usually disordered.", "conduction_edge_at": "M", "valence_edge_at": "Γ"}, "cell": {"about": "One neutral dopant in a periodic cell with the undoped lattice, so the dopants form an ordered array, all of them substitutional, with no pairs, clusters or compensating defects. It doesn't show whether so much can be dissolved, or how much of it would be active in a real sample. In particular, one neutral dopant can't form a negative DX centre by taking another's electron.", "formula": "Ge48Si143C", "nearest_dopants_apart_ang": 15.5, "vectors_ang": [[15.542, 0.0, 0.0], [0.0, 15.542, 0.0], [0.0, 0.0, 16.478]]}, "structure": {"method": "r²SCAN in VASP 6.6.1 (our patched build), on a k-mesh of 3×3×3, through Γ, with our own optimiser. PBEsol first relaxed 12 starts with no symmetry in a cell of 64 atoms: the dopant on each of the 2 distinct sites, and on the best one or two, with its neighbours moved out or in, with a bond broken in either of two ways, and shaken. r²SCAN then relaxed the lowest few there, each with the symmetry that it nearly had, and the best once more with no symmetry and a bond stretched. The lowest, and up to three others that might be lower at this concentration, were then relaxed in this cell. A form with less symmetry is taken only if it's lower by about 0.03 eV. In r²SCAN, a dopant whose valence differs from the replaced atom's began with a moment, and unless one is given lost it, or was lower without it. A hybrid's own relaxation, which wasn't run, might trap a carrier that this leaves free.", "site": "Si 1c, beside 4 Si", "point_group": "-42m", "keeps_the_site's_symmetry": true, "dopant's_move_ang": 0.0, "bonds_ang": ["Si 2.023", "Si 2.023", "Si 2.023", "Si 2.023"], "the_replaced_atom's_bonds_ang": ["Si 2.362", "Si 2.362", "Si 2.362", "Si 2.362"], "atoms_near_the_dopant_ang": ["C 0.000 0.000 0.000", "Si -1.666 0.000 -1.149", "Si 0.000 -1.666 1.149", "Si 0.000 1.666 1.149", "Si 1.666 0.000 -1.149", "Ge -1.887 -1.895 -2.670", "Ge -1.895 -1.887 2.670", "Ge -1.887 1.894 -2.670", "Ge -1.895 1.887 2.670", "Ge 1.887 -1.895 -2.670", "Ge 1.894 -1.887 2.670", "Ge 1.887 1.894 -2.670", "Ge 1.894 1.887 2.670", "Si 0.000 3.792 -0.010", "Si 0.000 -3.792 -0.010", "Si 3.792 0.000 0.010", "Si -3.792 0.000 0.010"], "other_forms": [{"energy_over_it_eV": 0.27, "site": "Si 2g, beside 2 Si and 2 Ge", "point_group": "mm2", "keeps_the_site's_symmetry": true, "dopant's_move_ang": 0.04, "bonds_ang": ["Si 2.000", "Si 2.000", "Ge 2.124", "Ge 2.124"]}], "notes": ["Another site or form lies close, and the other methods might prefer it."]}, "lattice_strain": {"method": "r²SCAN in VASP 6.6.1 (our patched build): the doped cell's stress, less the undoped cell's and corrected for the plane waves' cutoff and the forces left on its atoms, over the host's stiffness. This is the strain that would free the cell, to first order, averaged over the dopant's orientations. It includes the free carriers' own effect. The bands below are at the undoped lattice, and the gap's further change is the undoped host's under this strain, in r²SCAN.", "known_error": "Against measured lattices, for 17 dopants in Si, Ge, diamond, GaAs, GaSb and two oxides, the median error in the strain over the dopants' density was 0.25 Å³, or 9%, with every sign right, which passed our check. In those oxides, Nb's in SrTiO₃ was 1% too large, and Sn's in In₂O₃ 37% too small. It has no layered host.", "mean_linear_strain_percent": -0.211, "by_axis_percent": {"across c": -0.211, "along c": -0.211}, "linear_strain_over_the_dopants'_density_ang3": -8.39, "gap's_further_change_eV": -0.013}, "bands": {"method": "Each method is a self-consistent run in VASP 6.6.1 (our patched build) on the structure above, with a Gaussian smearing of 0.08 eV and no spin–orbit coupling. Our own script unfolds its orbitals by projecting them on the host's Bloch states. A doped cell's band edge is where most of the weight of the host's edge state has gone, so the dopant's own states may lie in the gap beyond it. Where the dopant splits degenerate states, an edge or valley is the mean of those that fold onto one k-point of the cell. Changes are from the same cell with no dopant, and an edge's own shift is against the mean potential at the cores of the host's atoms beyond the dopant's neighbours. A share on an atom is that of the weight within all the atoms' spheres. Carriers count as free where over half of their orbital (or 35%, if that gives a whole number of them) lies on the host's few states nearest the edge, or nearly all on its nearest dozen, and the edge itself holds some. Two filled orbitals that share one such state evenly count as one. The plane waves reach 430 eV, with the PAW files C_GW, Ge_GW and Si_GW. The array folds host states near the conduction edge onto each other, and the dopant's self-consistent potential mixes them. The scattering potential is the root-mean-square matrix element between those that first become nearly level, about 0.18 eV from the edge and 0.38 Å⁻¹ apart, times the cell's volume. Where a second band is nearly level at the same wavevector, the mean includes the element with it too, which may be zero by symmetry. In the Born approximation the rate of scattering between them goes as its square. It isn't a mobility, and says nothing of scattering between other states. It's left out where the dopant mixes them strongly with further levels.", "known_error": "For 11 isovalent dopants in tetrahedral hosts and In₂O₃, HSE06's change of gap, with the lattice free, always had the measured sign, and a median error of 0.02 eV, or 18% (15 to 34% in the meta-GGAs). It missed our check on the differences between one host's dopants. In our tests on F in ZnO and Al in Si, a cutoff of 620 eV with finer grids moved the meta-GGAs' change of gap, Fermi level and mass by at most 1%. For Al in 54 atoms of Si, a finer k-mesh moved HSE06's by 3%, 1% and under 1%. The array's shape matters. For 147 dopants in two shapes of cell, scaled to one concentration, r²SCAN's change of gap differed by a median of 0.012 eV (28% of it), and for one in ten by over 0.04 eV, or more than its own size.", "r²SCAN, a meta-GGA": {"k_mesh": "3×3×3, through Γ", "spin": "It was run without spin.", "outcome": "It gives no free carriers.", "undoped_gap_eV": 0.553, "gap_change_eV": -0.009, "conduction_edge": {"shift_eV": -0.009, "weight_kept_percent": 99, "on_the_dopant_percent": 0.0}, "valence_edge": {"shift_eV": -0.001, "weight_kept_percent": 98, "on_the_dopant_percent": 0.4}, "gap_between_the_cell's_filled_and_empty_bands_at_the_k_points_run_eV": 0.544, "next_valleys": [{"band": "conduction", "at": "0.33 of the way from Γ to Z", "from_the_edge_when_undoped_eV": 0.189, "change_eV": 0.007}], "conduction_band_at_the_level_that_one_electron_for_each_dopant_would_reach": {"slope_over_the_undoped_band's": 1.01, "at_each_pair_of_k_points": [1.01, 1.01], "with_only_the_seven_nearest_put_down_to_the_array": 1.01, "with_the_array's_own_slowing": 1.0, "weight_kept_percent": 99, "on_the_dopant_percent": 0.0, "on_the_replaced_atom_when_undoped_percent": 0.2}, "scattering_potential_for_electrons_eV_ang3": 33.0}, "TASK, a meta-GGA made for band gaps": {"k_mesh": "3×3×3, through Γ", "spin": "It was run without spin.", "outcome": "It gives no free carriers.", "undoped_gap_eV": 0.756, "gap_change_eV": -0.01, "conduction_edge": {"shift_eV": -0.011, "weight_kept_percent": 99, "on_the_dopant_percent": 0.0}, "valence_edge": {"shift_eV": -0.002, "weight_kept_percent": 98, "on_the_dopant_percent": 0.4}, "gap_between_the_cell's_filled_and_empty_bands_at_the_k_points_run_eV": 0.746, "next_valleys": [{"band": "conduction", "at": "0.33 of the way from Γ to Z", "from_the_edge_when_undoped_eV": 0.254, "change_eV": 0.009}], "conduction_band_at_the_level_that_one_electron_for_each_dopant_would_reach": {"slope_over_the_undoped_band's": 1.01, "at_each_pair_of_k_points": [1.02, 1.01], "with_only_the_seven_nearest_put_down_to_the_array": 1.01, "with_the_array's_own_slowing": 1.0, "weight_kept_percent": 98, "on_the_dopant_percent": 0.0, "on_the_replaced_atom_when_undoped_percent": 0.2}, "scattering_potential_for_electrons_eV_ang3": 40.0}, "LAK, a meta-GGA made for gaps and bonding": {"k_mesh": "3×3×3, through Γ", "spin": "It was run without spin.", "outcome": "It gives no free carriers.", "undoped_gap_eV": 0.929, "gap_change_eV": -0.009, "conduction_edge": {"shift_eV": -0.008, "weight_kept_percent": 99, "on_the_dopant_percent": 0.0}, "valence_edge": {"shift_eV": 0.001, "weight_kept_percent": 98, "on_the_dopant_percent": 0.4}, "gap_between_the_cell's_filled_and_empty_bands_at_the_k_points_run_eV": 0.92, "next_valleys": [{"band": "conduction", "at": "0.33 of the way from Γ to Z", "from_the_edge_when_undoped_eV": 0.156, "change_eV": 0.004}], "conduction_band_at_the_level_that_one_electron_for_each_dopant_would_reach": {"slope_over_the_undoped_band's": 1.01, "at_each_pair_of_k_points": [1.01, 1.01], "with_only_the_seven_nearest_put_down_to_the_array": 1.01, "with_the_array's_own_slowing": 1.0, "weight_kept_percent": 99, "on_the_dopant_percent": 0.0, "on_the_replaced_atom_when_undoped_percent": 0.3}, "scattering_potential_for_electrons_eV_ang3": 33.0}, "no_result": {"HSE06": "It wasn't run in this cell."}, "agreement": "The methods agree on the number of free carriers. At the undoped lattice the gap changes by no more than 0.01 eV in r²SCAN, TASK and LAK."}, "run_times": ["PBEsol relaxation of a doped cell in VASP, 12 runs (64 atoms): 275 to 648 s each on 8 vCPUs (AMD EPYC, Intel Xeon).", "r²SCAN relaxation of a doped cell in VASP, 2 runs (64 atoms): 382 to 977 s each on 16 vCPUs (AMD EPYC, Intel Xeon).", "r²SCAN relaxation of a doped cell in VASP, 3 runs (64 to 192 atoms): 1,203 to 5,797 s each on 32 vCPUs (AMD EPYC, Intel Xeon).", "r²SCAN bands of the doped cell in VASP (192 atoms): 2,056 s on 32 vCPUs (Intel Xeon).", "r²SCAN bands of the undoped cell in VASP (192 atoms): 2,790 s on 32 vCPUs (AMD EPYC).", "TASK bands of the doped cell in VASP (192 atoms): 2,380 s on 32 vCPUs (AMD EPYC).", "TASK bands of the undoped cell in VASP (192 atoms): 2,648 s on 32 vCPUs (AMD EPYC).", "LAK bands of the doped cell in VASP (192 atoms): 3,190 s on 32 vCPUs (AMD EPYC).", "LAK bands of the undoped cell in VASP (192 atoms): 2,433 s on 32 vCPUs (AMD EPYC).", "r²SCAN stress of the doped cell in VASP (192 atoms): 5,244 s on 32 vCPUs (Intel Xeon).", "r²SCAN stress of the undoped cell in VASP (192 atoms): 3,277 s on 32 vCPUs (AMD EPYC)."]}